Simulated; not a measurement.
{"formula": "LiPbP3O9", "space_group": "P-1", "property": "lattice thermal conductivity", "of": {"temperature_K": 300}, "method": {"name": "the phonons' Boltzmann equation with three-phonon, four-phonon and isotope scattering, and wave-like tunnelling between branches, on forces from r²SCAN", "program": "The DFT code, and phono3py 4.13, with our own scripts for the force constants, the four-phonon rates and the isotopes' scattering", "known_error": "In our test of r²SCAN near 300 K on 44 crystals that are bonded in three dimensions, it lay typically 13% above single crystals' measured values and 50% above polycrystals', and one in ten was off by a factor of 2. Our first tests had four-phonon rates from the quartic constants alone. With this record's method, on r²SCAN's or r²SCAN+rVV10's forces from the DFT code, 68 crystals' conductivities near 300 K lay a median of 12% above their measured values, and missed them by a factor of 1.3 on average. Most of those have no molecular ion."}, "notes": ["The conductivity is a mean over directions, for the perfect lattice as it is at 0 K, whether or not that survives to this temperature.", "The force constants were fitted to the forces in 142 randomly displaced supercells, with Born charges found by perturbation theory with r²SCAN.", "The strongest bonds set the cubic forces' share, which says little of a loosely held atom.", "The carriers' medians are weighted by the heat that each mode carries, and that of the free path needn't be the product of the other two. These medians follow whichever modes still carry the heat, so more scattering can raise them.", "The carriers' speed along a direction is only its part that way, and the figures that name no direction are of the mean.", "Branches are counted from the lowest at each wavevector.", "The phonons' mesh has 175 wavevectors, and a listed mode's share of the heat is that of all its equivalent wavevectors together. The modes nearest Γ also stand for the longer waves that the mesh misses, so their shares, and those of the lowest frequencies, depend on the mesh.", "Tunnelling between branches is in the conductivity, and is left out of the shares of the heat and of the medians.", "Wavevectors q are in the reciprocal axes of the conventional cell.", "The vibrations are calculated without spin–orbit coupling, which can shift them with such heavy atoms.", "The remaining notes are on the crystal's structure and ground state.", "The gap in r²SCAN is typically 20 to 30% too narrow, by our tests.", "With spin–orbit coupling a gap in r²SCAN is usually too narrow, so it needn't be nearer the real one than the gap without."], "structure": {"cell": {"a": 6.793, "b": 7.267, "c": 7.432, "alpha": 83.64, "beta": 79.53, "gamma": 82.07}, "sites": [["Li", "2i", 0.04, 0.1739, 0.1724], ["Pb", "2i", 0.4754, 0.7699, 0.8476], ["P", "2i", 0.0857, 0.6132, 0.2163], ["P", "2i", 0.2664, 0.842, 0.4395], ["P", "2i", 0.3489, 0.2808, 0.7719], ["O", "2i", 0.1262, 0.7464, 0.0491], ["O", "2i", 0.1415, 0.4098, 0.2027], ["O", "2i", 0.1494, 0.3517, 0.6924], ["O", "2i", 0.18, 0.6675, 0.3829], ["O", "2i", 0.2047, 0.8498, 0.6417], ["O", "2i", 0.233, 0.0095, 0.3103], ["O", "2i", 0.3243, 0.1138, 0.908], ["O", "2i", 0.4332, 0.4334, 0.8417], ["O", "2i", 0.4922, 0.2255, 0.5839]], "relaxed_in": "r²SCAN", "starting_structure": "a measured one from the Crystallography Open Database"}, "values": {"conductivity_W_per_m_K": 1.4, "conductivity_by_axis_W_per_m_K": {"a": 2.2, "b": 1.2, "c": 1.0}, "isotopically_pure_conductivity_W_per_m_K": 1.4, "conductivity_in_100_nm_grains_W_per_m_K": 1.3, "conductivity_by_axis_within_one_100_nm_grain_W_per_m_K": {"a": 2.0, "b": 1.0, "c": 0.89}, "frequency_below_which_heat_is_carried_in_100_nm_grains_cm-1": {"50%": 54, "90%": 529}, "percent_of_heat_by_the_lowest_three_branches_in_100_nm_grains": 50, "lattice_thermal_diffusivity_mm2_per_s": 0.68, "isochoric_heat_capacity_MJ_per_m3_K": 2.13, "heat_carriers": {"median_free_path_nm": 6.9, "median_speed_km_per_s": 2.0, "median_lifetime_ps": 3.8, "percent_of_heat_capacity_that_carries_half_the_heat": 1.4}, "heat_carriers_along_the_best_direction": {"median_speed_km_per_s": 1.5, "median_lifetime_ps": 2.7, "percent_of_heat_capacity_that_carries_half_the_heat": 1.8}, "heat_carriers_along_the_worst_direction": {"median_speed_km_per_s": 1.4, "median_lifetime_ps": 5.6, "percent_of_heat_capacity_that_carries_half_the_heat": 0.36}, "frequency_below_which_heat_is_carried_cm-1": {"50%": 46, "90%": 510}, "percent_of_heat_by_frequency_cm-1": {"0 to 100": 68, "100 to 200": 9, "200 to 300": 5, "300 to 400": 3, "400 to 500": 5, "500 to 600": 4, "600 to 700": 1, "700 to 800": 0, "800 to 900": 1, "over 900": 4}, "percent_of_heat_by_branch": {"1": 24, "2": 20, "3": 12, "4": 4, "5": 2, "6": 2, "7 to 84": 37}, "modes_that_carry_the_most_heat": [{"branch": 1, "at": "q = (0, 0, 1/5)", "equivalent_wavevectors": 2, "frequency_cm-1": 18, "speed_km_per_s": 2.6, "lifetime_ps": 26, "percent_of_heat": 4.3}, {"branch": 3, "at": "q = (0, 0, 1/5)", "equivalent_wavevectors": 2, "frequency_cm-1": 34, "speed_km_per_s": 3.4, "lifetime_ps": 9.6, "percent_of_heat": 2.7}, {"branch": 2, "at": "q = (0, 1/5, 0)", "equivalent_wavevectors": 2, "frequency_cm-1": 22, "speed_km_per_s": 2.8, "lifetime_ps": 14, "percent_of_heat": 2.7}, {"branch": 2, "at": "q = (1/7, 0, 0)", "equivalent_wavevectors": 2, "frequency_cm-1": 19, "speed_km_per_s": 2.5, "lifetime_ps": 23, "percent_of_heat": 2.6}, {"branch": 1, "at": "q = (0, 1/5, 0)", "equivalent_wavevectors": 2, "frequency_cm-1": 19, "speed_km_per_s": 2.1, "lifetime_ps": 21, "percent_of_heat": 2.5}, {"branch": 3, "at": "q = (1/7, 0, 0)", "equivalent_wavevectors": 2, "frequency_cm-1": 42, "speed_km_per_s": 4.9, "lifetime_ps": 5.6, "percent_of_heat": 2.4}, {"branch": 1, "at": "q = (1/7, 0, 1/5)", "equivalent_wavevectors": 2, "frequency_cm-1": 23, "speed_km_per_s": 2.1, "lifetime_ps": 19, "percent_of_heat": 1.9}, {"branch": 2, "at": "q = (0, 0, 1/5)", "equivalent_wavevectors": 2, "frequency_cm-1": 22, "speed_km_per_s": 2.2, "lifetime_ps": 14, "percent_of_heat": 1.7}], "heat_capacity_weighted_anharmonic_linewidth_percent_of_frequency": 3.7, "cubic_forces_at_classical_thermal_displacements_percent_of_harmonic": 13, "four_phonon_percent_of_heat_carrying_phonons_scattering": 10, "tunnelling_percent_of_conductivity": 27}, "ground_state": {"method": "r²SCAN", "program": "dft", "energy_above_hull_meV_per_atom": 1, "magnetic_order": "none"}, "notes_on_the_results": {"notes": ["The isotopes' scattering is by Tamura's formula, with each atom's density of modes from our own sum over 11,904 wavevectors, in place of phono3py's widths.", "The four-phonon rates are our own sum of the golden rule. Beside the quartic constants, their amplitude has the cubic ones in second order, which cancel much of the quartic term where stiff bonds swing.", "Resonances, which the three-phonon rates already count, are subtracted from the four-phonon ones, and a rate that then falls below zero is set to zero.", "The mean conductivity may not be converged, since in the relaxation-time approximation it changes by 17% between a coarser mesh of phonons and this one.", "The value along c is rough, since in the relaxation-time approximation it changes by 28% between a coarser mesh of phonons and this one.", "The conductivity would be 9% higher without four-phonon scattering, and 1% lower in the relaxation-time approximation.", "Our own correction for the longest sound waves, which phono3py's mesh samples poorly, gives 12% of the conductivity.", "The grains' walls are taken to scatter every phonon. The conductivity in grains includes 0.39 W/(m K) of tunnelling, which was calculated again with the walls' scattering added to the modes' widths. The values by axis within one grain include tunnelling.", "Tunnelling isn't calculated again for the mean values without four-phonon scattering and with one isotope of each element, but is held at 0.39 W/(m K).", "By the fitted force constants, the lowest optical mode at Γ is 50 cm⁻¹, with 95% of its kinetic energy on Pb; and the lowest mode of the waves that double the cell, at q = (0, 0, 1/2), is 34 cm⁻¹, moving the atoms mostly along b, with 62% of its kinetic energy on Pb, 23% on O and 14% on P. Under 40 cm⁻¹ the fit can be off by tens of cm⁻¹, and can hide a weak instability. A mode can be low because its atoms are heavy, so these shares needn't show which atom is held most loosely.", "A separate calculation of its harmonic spectrum, by frozen waves, found no imaginary mode at its own wavevectors."]}, "run_times": {"this_property": ["Drawing of randomly displaced supercells: 8 s on 4 vCPUs (AMD EPYC).", "r²SCAN single point, 146 runs: from 7 s (84 atoms, 4 k-points) to 31 s (140 atoms, 2×2×2 k-mesh) on 16 vCPUs (AMD EPYC), summing to 35 min.", "r²SCAN DFPT permittivity and Born charges with their ground state (28 atoms, 36 k-points, further k-points of its own for the field's response): 23 s on 16 vCPUs (AMD EPYC).", "phono3py and our own script, phonon Boltzmann transport with three-phonon scattering and randomly sampled four-phonon processes, after a fit of force constants to given forces (28 atoms, 175 three-phonon q-points): 17 min on 60 vCPUs (AMD EPYC).", "Together these used 27 vCPU-hours."]}}